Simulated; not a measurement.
{"material": "amorphous SiO₂/largely crystalline HfO₂ with an oxide layer of 75% Ge and 25% Nb", "family": "dipole layers between amorphous silica and largely crystalline hafnia", "design": {"dopant": "Nb", "codopant": "Ge", "share": 75}, "added_cations_1e14_per_cm2": {"Ge": 5.44, "Nb": 1.81}, "method": "Learned potentials made this structure. NEP89 quenched the two films, and PET-MAD relaxed them, and then, with every mass set to 25 u, melted the middle of the stack at 5000 K, held it at 3200 K for 4.5 ps, cooled it to 1400 K in 9 ps and then to 100 K, and relaxed it. r²SCAN at 500 eV (PAW, Γ point, dipole correction) then relaxed it for up to 12 steps, towards 0.12 eV/Å. Atoms tagged 0 stayed where the potentials put them, and those tagged 2 moved as one body. The undoped stacks' and crystalline oxides' values were calculated beforehand in the DFT code, with the same PAW files. A threshold shift is the vacuum step of a blank, which is the same stack with a layer of HfO₂, less this stack's.", "check_against_measurements": "This method missed its check: for six elements, differences between mean shifts were 0.32 V off, where 0.25 was allowed and predicting no change gives 0.44. That supports a large change's direction, and not its size. The other quantities are unchecked. No measured shift was compared for Ge. No measured shift was compared for Nb.", "limits": "There is no silicon channel, gate metal or fixed charge, and the layer was put at the interface by hand. The potentials have no explicit long-range electrostatics. PET-MAD's energies favour large dipoles more than r²SCAN's do, so it probably exaggerates differences between layers. The slab's free faces can set its gap. The melt's height is fixed by an assumed volume for each oxide, which the added thickness mostly repeats.", "note": "This is one small glass. Its step scatters from glass to glass by 0.6 to 1.2 V, depending on the layer, so only the mean of many is a prediction. A state's shares are as the DFT code divides it among the atoms, and another division would give other shares.", "zero_of_the_shifts": "The blank only adds HfO₂ to HfO₂, which should shift nothing, yet its vacuum step lies 0.26 ± 0.05 V from that of the stack with no layer, for an unknown cause. So the zero of these shifts is unsure by about that much, and those from the blank were mostly more negative than the measured ones. This layer's mean shift is negative from the blank and positive from the stack with no layer, so the calculation doesn't show which way it moves a threshold.", "threshold_shift_of_all_cells_V": {"mean": -0.084, "standard_error": 0.078, "cells": 128, "mean_from_the_stack_with_no_layer": 0.18}, "r2SCAN": {"vacuum_step_hafnia_less_silica_eV": -1.514, "slab_gap_eV": 3.594, "highest_filled_state_shares": {"Si": 0.0, "O": 0.95, "Hf": 0.04, "Ge": 0.01, "Nb": 0.0}, "lowest_empty_state_shares": {"Si": 0.0, "O": 0.33, "Hf": 0.03, "Ge": 0.04, "Nb": 0.6}, "threshold_shift_V": 0.121, "largest_force_left_eV_per_angstrom": 0.079, "dopants": {"Ge": {"effective_coordination_number": 4.2, "oxygen_bond_angstrom": 1.778, "share_of_its_oxygens_on_Si": 0.16, "share_of_its_oxygens_on_Hf": 0.72}, "Nb": {"effective_coordination_number": 4.55, "oxygen_bond_angstrom": 1.922, "share_of_its_oxygens_on_Si": 0.18, "share_of_its_oxygens_on_Hf": 0.73}}, "Si_O_Si_bridges": 44, "oxygens_on_one_Si": 8, "O_O_bonds": 0}, "structure_from_the_learned_potentials": {"cell_angstrom": [10.5, 10.5, 29.0], "elements": "Si O O O O O O O O O Si Si O Si O O O O O Si O O Si Si Si O O Si O O O O O Si Si Si Si O O O Si O Si O O Si O Si O O O O O O O Si Si O O Si O Si Si O O Si O O O O O Si Hf Hf O Hf Hf O O O Hf O Hf O O O O O O O O O O O Hf Hf O O O O O O O O O O O Hf O O O Hf O Hf Hf O Hf O O Hf O Hf Hf O O Hf O O Hf O O Hf Hf O Hf O O O Hf O Hf O O Hf O O O O Ge Ge O Nb Ge Ge Ge Ge O Nb O O O O O O O O O O O", "tags": "0100100000001111101000011001101000111101010101101010101100100110000111101112121222122222222111221122211212211212121112121222111221112121111212211111111111111111111111111", "positions_angstrom": [[1.001, 0.464, 6.158], [1.306, 9.813, 9.954], [0.733, 9.462, 5.532], [10.414, 1.648, 5.817], [2.664, 8.867, 11.87], [9.079, 9.995, 8.496], [3.467, 5.588, 7.371], [7.79, 6.24, 5.17], [2.524, 7.428, 5.545], [0.857, 7.606, 7.483], [3.625, 1.691, 6.622], [9.263, 5.832, 5.753], [9.432, 2.6, 12.297], [3.14, 8.946, 13.398], [7.852, 0.676, 12.104], [5.351, 5.198, 13.304], [8.022, 6.83, 11.024], [1.061, 4.887, 7.72], [2.971, 0.951, 11.452], [0.24, 6.236, 8.113], [2.949, 3.075, 7.109], [9.174, 3.035, 7.85], [0.988, 7.881, 5.881], [9.126, 5.799, 10.529], [2.416, 4.118, 11.116], [4.939, 6.402, 5.222], [7.831, 2.153, 5.792], [0.462, 2.791, 12.807], [10.378, 6.407, 9.666], [4.55, 7.909, 7.302], [5.032, 1.74, 10.184], [6.599, 3.22, 7.85], [0.977, 0.293, 7.764], [2.572, 4.368, 7.983], [8.775, 1.643, 11.164], [0.069, 0.016, 9.114], [0.678, 5.541, 12.816], [7.306, 9.141, 10.355], [10.41, 6.859, 5.161], [5.953, 7.84, 12.239], [3.802, 6.824, 6.337], [7.81, 2.348, 10.077], [9.294, 2.764, 6.226], [8.29, 4.748, 9.62], [5.089, 1.95, 5.954], [6.71, 7.714, 10.832], [2.781, 4.224, 9.554], [7.906, 3.385, 8.827], [1.226, 3.064, 11.38], [3.947, 0.714, 7.856], [4.161, 10.192, 13.537], [9.305, 6.053, 7.377], [9.997, 1.005, 10.28], [6.349, 5.993, 7.332], [1.994, 5.514, 11.822], [4.269, 1.943, 11.607], [7.565, 9.588, 8.826], [6.233, 4.165, 5.396], [0.741, 6.803, 13.8], [6.339, 5.727, 5.726], [6.504, 0.295, 8.6], [4.953, 0.504, 9.115], [2.732, 9.998, 10.722], [2.498, 0.951, 5.71], [7.126, 8.416, 7.807], [6.422, 2.822, 6.263], [9.533, 4.225, 5.501], [9.842, 5.4, 11.911], [5.745, 7.148, 9.641], [3.732, 3.485, 11.807], [4.131, 9.792, 9.871], [5.906, 7.376, 8.038], [1.872, 2.886, 19.593], [8.706, 2.626, 19.712], [1.836, 0.998, 19.146], [8.766, 6.894, 23.411], [5.109, 7.782, 19.803], [1.762, 8.148, 21.826], [5.399, 1.79, 15.578], [1.765, 0.174, 22.021], [3.515, 9.56, 22.31], [5.265, 8.148, 21.828], [5.257, 2.859, 19.591], [0.018, 5.744, 23.834], [3.515, 2.937, 23.781], [8.765, 5.422, 22.025], [0.015, 8.184, 23.783], [5.263, 2.898, 21.825], [7.011, 2.936, 23.78], [7.014, 8.187, 23.786], [3.516, 0.497, 23.835], [9.559, 10.072, 14.038], [3.548, 3.834, 20.224], [8.434, 5.917, 18.277], [3.515, 4.309, 22.31], [0.015, 9.559, 22.313], [5.256, 9.082, 18.237], [8.167, 1.793, 14.976], [0.016, 2.936, 23.779], [7.014, 0.497, 23.839], [1.765, 2.899, 21.825], [7.088, 0.902, 17.515], [3.623, 2.521, 18.099], [3.516, 5.746, 23.837], [0.347, 5.936, 16.404], [8.764, 8.148, 21.828], [5.267, 0.173, 22.021], [5.04, 3.503, 14.274], [0.254, 8.754, 16.241], [5.264, 5.423, 22.022], [10.297, 0.829, 16.702], [7.014, 9.559, 22.315], [8.771, 3.336, 17.689], [1.766, 6.894, 23.408], [3.357, 0.145, 18.052], [8.845, 8.98, 18.239], [4.811, 7.768, 16.6], [8.764, 0.172, 22.026], [3.509, 9.27, 20.21], [5.266, 1.644, 23.408], [6.992, 4.182, 20.177], [8.765, 1.644, 23.41], [5.264, 6.894, 23.411], [7.013, 5.747, 23.835], [4.878, 0.857, 19.237], [10.466, 10.169, 18.266], [6.994, 1.617, 19.985], [0.016, 0.497, 23.835], [1.766, 1.646, 23.408], [1.911, 9.183, 18.144], [0.22, 6.638, 19.226], [1.885, 7.946, 19.764], [7.014, 4.31, 22.31], [9.731, 1.091, 19.462], [0.016, 4.31, 22.309], [1.931, 9.149, 14.457], [5.523, 6.469, 18.012], [6.968, 9.363, 20.149], [8.869, 7.712, 19.659], [1.768, 5.424, 22.018], [10.252, 5.03, 18.02], [3.511, 8.187, 23.78], [8.764, 2.898, 21.826], [0.635, 0.172, 15.068], [2.932, 7.165, 16.417], [6.016, 7.268, 15.156], [6.716, 10.017, 14.471], [0.009, 3.893, 19.934], [5.376, 6.886, 13.574], [6.505, 0.113, 19.003], [6.655, 3.938, 15.422], [7.349, 2.558, 16.456], [5.156, 0.19, 14.884], [6.793, 5.406, 18.753], [2.663, 2.846, 16.63], [8.08, 0.392, 13.824], [6.116, 3.816, 17.996], [1.235, 7.384, 15.579], [3.358, 3.759, 15.343], [4.343, 9.766, 16.163], [2.431, 1.122, 16.31], [0.994, 1.61, 13.735], [1.381, 3.646, 17.661], [5.2, 1.966, 12.944], [0.643, 4.161, 13.683], [6.943, 6.786, 20.024], [3.428, 6.733, 19.692], [0.045, 9.054, 20.204], [3.745, 7.507, 13.829]]}, "structure_after_r2SCAN": {"cell_angstrom": [10.5, 10.5, 29.0], "elements": "Si O O O O O O O O O Si Si O Si O O O O O Si O O Si Si Si O O Si O O O O O Si Si Si Si O O O Si O Si O O Si O Si O O O O O O O Si Si O O Si O Si Si O O Si O O O O O Si Hf Hf O Hf Hf O O O Hf O Hf O O O O O O O O O O O Hf Hf O O O O O O O O O O O Hf O O O Hf O Hf Hf O Hf O O Hf O Hf Hf O O Hf O O Hf O O Hf Hf O Hf O O O Hf O Hf O O Hf O O O O Ge Ge O Nb Ge Ge Ge Ge O Nb O O O O O O O O O O O", "tags": "0100100000001111101000011001101000111101010101101010101100100110000111101112121222122222222111221122211212211212121112121222111221112121111212211111111111111111111111111", "positions_angstrom": [[1.001, 0.464, 6.158], [1.292, 9.698, 9.913], [0.733, 9.462, 5.532], [10.414, 1.648, 5.817], [2.674, 8.658, 11.773], [9.079, 9.995, 8.496], [3.467, 5.588, 7.371], [7.79, 6.24, 5.17], [2.524, 7.428, 5.545], [0.857, 7.606, 7.483], [3.625, 1.691, 6.622], [9.263, 5.832, 5.753], [9.425, 2.462, 12.315], [3.146, 8.69, 13.31], [7.844, 0.559, 11.997], [5.366, 4.96, 13.212], [8.091, 6.832, 11.025], [1.061, 4.887, 7.72], [2.952, 0.773, 11.423], [0.24, 6.236, 8.113], [2.949, 3.075, 7.109], [9.174, 3.035, 7.85], [0.988, 7.881, 5.881], [9.139, 5.758, 10.511], [2.412, 3.965, 11.102], [4.939, 6.402, 5.222], [7.831, 2.153, 5.792], [0.467, 2.606, 12.785], [10.396, 6.381, 9.671], [4.55, 7.909, 7.302], [4.999, 1.661, 10.164], [6.599, 3.22, 7.85], [0.977, 0.293, 7.764], [2.572, 4.368, 7.983], [8.781, 1.57, 11.131], [0.081, -0.031, 9.102], [0.649, 5.345, 12.772], [7.289, 9.103, 10.338], [10.41, 6.859, 5.161], [5.967, 7.692, 12.2], [3.802, 6.824, 6.337], [7.841, 2.338, 10.069], [9.294, 2.764, 6.226], [8.258, 4.761, 9.592], [5.089, 1.95, 5.954], [6.744, 7.657, 10.804], [2.785, 4.139, 9.549], [7.906, 3.385, 8.827], [1.22, 2.907, 11.352], [3.947, 0.714, 7.856], [4.146, 9.953, 13.442], [9.305, 6.053, 7.377], [10.028, 0.963, 10.265], [6.349, 5.993, 7.332], [1.984, 5.351, 11.815], [4.24, 1.769, 11.586], [7.565, 9.588, 8.826], [6.233, 4.165, 5.396], [0.691, 6.609, 13.747], [6.339, 5.727, 5.726], [6.504, 0.295, 8.6], [4.943, 0.441, 9.093], [2.734, 9.833, 10.665], [2.498, 0.951, 5.71], [7.126, 8.416, 7.807], [6.422, 2.822, 6.263], [9.533, 4.225, 5.501], [9.823, 5.227, 11.858], [5.77, 7.091, 9.629], [3.698, 3.302, 11.828], [4.139, 9.688, 9.806], [5.906, 7.376, 8.038], [1.814, 2.43, 19.449], [8.66, 2.178, 19.562], [1.792, 0.549, 18.995], [8.711, 6.393, 23.257], [5.04, 7.314, 19.645], [1.707, 7.648, 21.673], [5.394, 1.491, 15.477], [1.71, -0.327, 21.867], [3.46, 9.06, 22.156], [5.209, 7.648, 21.675], [5.209, 2.4, 19.444], [-0.037, 5.244, 23.68], [3.459, 2.437, 23.628], [8.71, 4.921, 21.871], [-0.04, 7.683, 23.629], [5.208, 2.397, 21.671], [6.956, 2.436, 23.627], [6.959, 7.686, 23.632], [3.461, -0.003, 23.681], [9.574, 9.82, 13.845], [3.492, 3.363, 20.08], [8.388, 5.497, 18.127], [3.46, 3.808, 22.156], [-0.04, 9.058, 22.159], [5.205, 8.642, 18.105], [8.169, 1.492, 14.86], [-0.04, 2.435, 23.626], [6.959, -0.004, 23.686], [1.71, 2.398, 21.671], [7.036, 0.509, 17.378], [3.591, 2.069, 17.966], [3.46, 5.246, 23.684], [0.337, 5.633, 16.344], [8.709, 7.648, 21.675], [5.212, -0.328, 21.867], [5.048, 3.259, 14.191], [0.18, 8.476, 16.121], [5.209, 4.922, 21.868], [10.287, 0.49, 16.596], [6.959, 9.058, 22.161], [8.736, 2.931, 17.57], [1.711, 6.393, 23.255], [3.314, -0.29, 17.903], [8.78, 8.548, 18.084], [4.816, 7.402, 16.437], [8.709, -0.328, 21.872], [3.455, 8.793, 20.06], [5.21, 1.143, 23.255], [6.932, 3.723, 20.021], [8.71, 1.144, 23.256], [5.209, 6.393, 23.257], [6.958, 5.247, 23.681], [4.827, 0.402, 19.112], [10.417, 9.739, 18.1], [6.949, 1.161, 19.849], [-0.04, -0.004, 23.682], [1.711, 1.145, 23.254], [1.868, 8.735, 17.99], [0.162, 6.179, 19.124], [1.822, 7.483, 19.608], [6.958, 3.809, 22.156], [9.684, 0.648, 19.326], [-0.039, 3.809, 22.156], [1.937, 8.865, 14.374], [5.487, 6.046, 17.833], [6.923, 8.907, 19.995], [8.801, 7.276, 19.502], [1.712, 4.923, 21.865], [10.21, 4.604, 17.883], [3.456, 7.687, 23.626], [8.709, 2.398, 21.673], [0.625, -0.116, 14.945], [2.927, 6.836, 16.262], [6.101, 6.981, 15.044], [6.729, 9.741, 14.306], [-0.038, 3.44, 19.801], [5.432, 6.645, 13.47], [6.462, -0.325, 18.853], [6.66, 3.634, 15.329], [7.298, 2.198, 16.336], [5.177, -0.109, 14.776], [6.743, 4.973, 18.599], [2.65, 2.452, 16.502], [8.087, 0.135, 13.68], [6.06, 3.391, 17.847], [1.193, 7.096, 15.526], [3.359, 3.419, 15.266], [4.396, 9.428, 16.043], [2.418, 0.732, 16.154], [0.993, 1.408, 13.694], [1.35, 3.231, 17.522], [5.212, 1.735, 12.882], [0.64, 3.979, 13.652], [6.878, 6.324, 19.884], [3.365, 6.266, 19.531], [-0.008, 8.601, 20.041], [3.798, 7.267, 13.737]]}, "run_times": ["melt and quench of 2 cells with the learned potential PET-MAD, 64 runs (169 atoms): 3,325 to 6,371 s each on 4 vCPUs (AMD EPYC, Intel Xeon).", "r²SCAN relaxation, 128 runs (169 atoms): 109 to 1,990 s each on 16 vCPUs (AMD EPYC, Intel Xeon).", "HSE06 single point, 4 runs (169 atoms): 419 to 728 s each on 16 vCPUs (AMD EPYC, Intel Xeon)."]}